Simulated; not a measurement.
{"formula": "Ti3C2N", "space_group": "Immm", "property": "relaxed structure and formation energy", "method": {"name": "r²SCAN", "program": "dft", "known_error": "On alloys and other crystals with few anions or none in our tests, it missed measured formation enthalpies by 0.05 eV per atom and volumes by 1.5% on average. Its competing phases and elements may have used any of our builds. Put on one zero, their energies agreed within 0.13 meV per atom in nine of ten, but about one magnetic run in fifty ended in another state."}, "notes": ["A learned potential took the relaxation's first steps, and DFT finished it. No distortion of lower symmetry was looked for, except any that an order of spins or orbitals brings, so the crystal may be unstable against one.", "The hull is built from a list of measured and predicted phases of these elements, in the same method. Most of those were relaxed by a learned potential and then loosely by DFT, which in a few left the potential's cell as it was.", "In our tests the cohesive energies of 22 transition metals missed by 0.4 eV per atom on average, and a compound carries its elements' errors in proportion.", "The states at the Fermi level are averaged over about 0.1 eV.", "A label such as Ti1 counts that element's sites, in the structure's order.", "The formation energy is relative to ω-Ti (lower in r²SCAN than its usual form), graphite and N₂ molecules.", "Our list of phases has no other structure of this formula, so none was compared."], "structure": {"cell": {"a": 3.035, "b": 4.291, "c": 9.117}, "sites": [["Ti", "2a", 0, 0, 0], ["Ti", "4i", 0, 0, 0.3326], ["C", "4j", 0.5, 0, 0.1672], ["N", "2d", 0.5, 0, 0.5]], "relaxed_in": "r²SCAN", "before_relaxation": {"source": "a calculated one from the Alexandria database", "space_group": "Immm", "cell": {"a": 3.044, "b": 4.311, "c": 9.135}, "sites": [["Ti", "2a", 0, 0, 0], ["Ti", "4i", 0, 0, 0.3329], ["C", "4j", 0.5, 0, 0.1672], ["N", "2d", 0.5, 0, 0.5]]}}, "values": {"formation_energy_eV_per_atom": -1.343, "energy_above_hull_meV_per_atom": 0, "cohesive_energy_eV_per_atom": 7.02, "band_gap_eV": 0.0, "states_at_fermi_level_per_eV_per_atom": 0.25, "unenhanced_sommerfeld_coefficient_mJ_per_K2_per_mol_of_atoms": 0.59, "density_g_per_cm3": 5.08, "volume_Å3_per_atom": 9.9, "magnetic_order": "none", "dimensions_of_bonding": 3, "is_polar": false, "nearest_neighbours_Å": {"Ti–C": 2.14, "Ti–N": 2.15}, "neighbours": {"Ti1": "2 N at 2.15 Å, 4 C at 2.15 Å and 12 Ti (2 at 3.03 and 10 at 3.04 Å) [TiN₂C₄ octahedron]", "Ti2": "4 C (2 at 2.14 and 2 at 2.15 Å), 2 N at 2.15 Å and 12 Ti (5 at 3.03, 6 at 3.04 and 1 at 3.05 Å) [TiC₄N₂ octahedron]", "C": "6 Ti (2 at 2.14 and 4 at 2.15 Å)", "N": "6 Ti at 2.15 Å"}, "lowest_mixture_of_other_formulas": [{"formula": "Ti5C4N", "space_group": "Immm", "share_of_atoms": 0.556, "formation_energy_eV_per_atom": -1.203, "structure_is_from": "Alexandria"}, {"formula": "Ti2CN", "space_group": "I4_1/amd", "share_of_atoms": 0.444, "formation_energy_eV_per_atom": -1.506, "structure_is_from": "our own calculations"}], "energy_above_that_mixture_meV_per_atom": -5}, "notes_on_the_results": {"notes": ["Through its 4 C and 2 N, each Ti shares edges with 12 Ti, and corners with 6 Ti (Ti–C/N–Ti 180°).", "The relaxed crystal is itself among the listed phases, one from Alexandria.", "No lower state came from starting with parallel spins."]}, "run_times": {"relaxation_and_ground_state": ["The learned potential PET-MAD, first guess at the structure, which DFT may not use (6 atoms): 12 s on 4 vCPUs (AMD EPYC).", "r²SCAN single point, 5 runs (6 atoms): from 6 s (540 k-points, light settings) to 9 s (540 k-points, spin-polarised, light settings) on 4 vCPUs (AMD EPYC), summing to 39 s.", "r²SCAN relaxation (6 atoms, 576 k-points, 6 steps): 11 s on 4 vCPUs (AMD EPYC).", "r²SCAN relaxation (6 atoms, 1,536 k-points, 4 steps): 8 s on 16 vCPUs (AMD EPYC).", "r²SCAN single point with band energies (6 atoms, 960 k-points, bands at 588 k-points): 11 s on 16 vCPUs (AMD EPYC).", "Together these used 9.2 vCPU-minutes."]}}